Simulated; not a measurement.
{"formula": "Sc4C3", "space_group": "I-43d", "property": "barrier to an ion's migration", "of": {"ion": "Sc", "charge": 3, "mechanism": "vacancy", "path": "the easiest that leads in all three directions"}, "method": {"name": "r²SCAN in a supercell, on paths from nudged elastic bands in the learned potential PET-MAD", "program": "The DFT code, with UPET 0.3.1 and ASE 3.30 for the paths"}, "notes": ["The barrier is the least energy, above the lowest form of one isolated vacancy, at which the hops that were found join into one network in three directions. The energy to make the vacancy, its binding to other defects, and zero-point motion are left out.", "The supercell has 56 atoms and repeats every 10.2 Å, with the crystal's lattice held. The vacancy is made by removing Sc³⁺, against a uniform background charge, so no polaron goes with it. A real vacancy may take a lower charge than that.", "The potential's own values and the size corrections come from structures that the learned potential PET-MAD relaxed and DFT didn't. The potential was trained on r²SCAN, and has no notion of charge.", "Each energy has its own size correction, for the strain between the defect and its periodic copies, which the potential finds in a cell of 224 atoms. By a sum over point charges, the charge's interaction with its copies makes the barrier too high by about 1.5 eV divided by the static permittivity, which wasn't calculated.", "Fixed settings of the search for hops, unless a run says otherwise: BFGS relaxes the defect's forms to 0.015 eV/Å or for 150 steps, whichever comes first. A band starts with 5 to 9 images between its ends, and has springs of 1 eV/Å² and the improved tangent. FIRE moves it to 0.3 eV/Å or for 25 steps, and then, with its top image climbing and looser limits for the others, to 0.04 eV/Å or for 80 steps. A band that passes a resting place is split there. A top image that hasn't settled is then moved on its own, by BFGS. A hop is given up if its ends relax to other places, if over 0.12 eV/Å is left on its top image, or if an atom jumps over 2.2 Å between images. In a larger cell BFGS relaxes each form and saddle to 0.01 eV/Å or for 110 steps, with a saddle kept from moving along its band. Any band still running 120 minutes into the search is stopped, and so is any relaxation at 180 minutes.", "Fixed settings of DFT's correction of a hop: it takes up to 10 quasi-Newton steps, which start from the potential's force constants and move no atom over 0.2 Å. They end once the next is predicted to change the energy by under 0.02 eV, or 0.06 after the last that is allowed, and that change is added. A saddle whose first forces reach 0.15 eV/Å (rms) is also tested by a step off it, if any step is left.", "The remaining notes are on the crystal's structure and ground state.", "In an intermetallic compound, boride, carbide or silicide of a transition metal, the gap in r²SCAN can be too wide as well as too narrow."], "caution": "Some of these results are doubtful; see the notes after them.", "values": {"barrier_in_all_three_directions_eV": 0.98, "hops_calculated_in_DFT": [{"between": "two Sc sites", "length_Å": 2.98, "saddle_above_the_lowest_form_eV": 0.98}], "neighbours_of_the_moving_ion": {"at_the_limiting_saddle": "3 C at 2.20 to 2.37 Å, 2 more C at 2.83 Å and 4 Sc at 2.93 to 2.98 Å", "nearest_other_atom_there": "Sc at 3.45 Å", "nearest_C_there_had_they_not_moved": "2.03 to 2.44 Å", "nearest_C_when_it_is_on_its_lattice_site": "3 at 2.25 Å"}, "size_correction_in_the_barrier_eV": -0.07, "by_the_learned_potential_alone": {"barrier_in_all_three_directions_eV": 0.82, "energies_along_the_limiting_hop_without_size_correction_eV": [0.0, 0.22, 0.65, 0.89, 0.72, 0.28, 0.0], "limiting_hop_bows_by_Å": 0.0}}, "structure": {"cell": {"a": 7.203}, "sites": [["Sc", "16c", 0.0491, 0.0491, 0.0491], ["C", "12a", 0.375, 0, 0.25]], "relaxed_in": "r²SCAN", "starting_structure": "a calculated one from the Materials Project"}, "ground_state": {"method": "r²SCAN", "program": "dft", "energy_above_hull_meV_per_atom": 0, "magnetic_order": "none"}, "notes_on_the_results": {"notes": ["On the potential's vacancy and saddle, r²SCAN found forces of 0.09 eV/Å (rms). Relaxing them in r²SCAN moved atoms by up to 0.07 Å. That took 1 step for the vacancy and 1 step for the saddle.", "The easiest path, which crosses the crystal along ⟨111⟩, or along a like direction in a separate row, takes 0.87 eV, by a calculation that rests partly on structures which only the potential relaxed.", "In the supercell the potential has 0.89 eV for the saddle that limits its own easiest path, and on the same structures, with no atom moved, a second potential, PET-OMat, has 0.90 eV.", "The search follows a limited number of forms and hops, and can miss a lower path. Of 3 candidate hops, 2 were followed to a saddle."]}, "run_times": {"this_property": ["The learned potential PET-MAD, relaxations and nudged elastic bands for a vacancy's hops (55 atoms, at least 2 paths, minima and saddles relaxed again with 223 atoms): 64 s on 16 vCPUs (AMD EPYC).", "The learned potential PET-MAD, finite-difference Hessian to precondition DFT's steps, 2 runs (55 atoms): 36 to 38 s each on 4 vCPUs (Intel Xeon).", "r²SCAN single point, 4 runs (55 atoms, 2×2×2 k-mesh, charged cell): 24 to 34 s each on 4 vCPUs (AMD EPYC), summing to 2.0 min.", "Together these used 30 vCPU-minutes."]}}